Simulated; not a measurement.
{"series": "Fluorite oxides with 1 Ba on cation sites and 1 anion vacancy, in a cell of 32 formula units, stress-free", "what_changes": "the host", "about": "These values are gathered from the members' own records, and the series may have further members that aren't given here. A pair of members is compared in the methods that have both. The methods disagree on it if two put it in opposite orders, each by more than any stated margin, and it's otherwise too close to tell if one is within that margin. Signs are counted likewise. A percentage is null where the mean size is within the margin. Agreement between methods doesn't show that they're right.", "quantities": [{"quantity": "the monoclinic (P2₁/c) phase's energy over the polar phase's, in meV per formula unit", "methods_and_checks": ["DFT, from structures that the learned potential PET-MAD proposed. Each semilocal functional has its own relaxations, and any other method is a single point on those of r²SCAN+rVV10. The nearest checks against measurements follow, for r²SCAN+rVV10. The tetragonal phase's energy over the monoclinic's at 0 K, against the heats of that change in hot HfO2 and ZrO2: 28% too high on 2 values (mark 30%); the change is 98% off. This missed our marks. Whether the dopants with which one lab found a high remanent polarisation (Y, La, Sr, Ba, Nd, Sm and Er) favour polar over monoclinic HfO2, at 6.25%, more than those with a low one (Al, Ga, In, Mg, Co and Ni): 42 of 42 pairs go the right way. This met our marks. The order within either group wasn't tested. Which way HfO2's phases move with more Y, Sr, Ba, Mg or Ce, against experiment: 5 of 6 go the right way. This met our marks. The wrong one is Mg's."], "members": [{"member": "Hf0.5Zr0.5O2", "r²SCAN+rVV10": -23.2, "r²SCAN": -38.6, "PBEsol": -39.2, "LDA": -27.3, "HSE06": -47.9}, {"member": "HfO2", "r²SCAN+rVV10": -28.9, "r²SCAN": -45.0, "PBEsol": -44.2, "LDA": -33.2, "HSE06": -52.6}, {"member": "ZrO2", "r²SCAN+rVV10": -20.3, "r²SCAN": -34.9, "PBEsol": -37.0, "LDA": -24.3, "HSE06": -45.7}, {"member": "Hf0.75Zr0.25O2", "r²SCAN+rVV10": -25.7, "r²SCAN": -41.4, "PBEsol": -41.1, "LDA": -30.0, "HSE06": -49.4}, {"member": "Hf0.25Zr0.75O2", "r²SCAN+rVV10": -21.7, "r²SCAN": -36.7, "PBEsol": -38.2, "LDA": -25.8, "HSE06": -47.0}], "agreement": {"margin": 2.0, "all methods": {"on_each_member's_sign": {"agree": 5, "disagree": 0}, "on_each_pair's_order": {"agree": 7, "disagree": 0, "too_close_to_tell": 3}}, "r²SCAN against r²SCAN+rVV10": {"on_each_member's_sign": {"agree": 5, "disagree": 0}, "on_each_pair's_order": {"agree": 8, "disagree": 0, "too_close_to_tell": 2}, "mean_difference": -15.4, "mean_absolute_difference_as_percent_of_the_mean_size": 64.1, "mean_absolute_difference_in_changes_between_members_as_percent_of_their_mean_size": 17.5}, "PBEsol against r²SCAN+rVV10": {"on_each_member's_sign": {"agree": 5, "disagree": 0}, "on_each_pair's_order": {"agree": 7, "disagree": 0, "too_close_to_tell": 3}, "mean_difference": -16.0, "mean_absolute_difference_as_percent_of_the_mean_size": 66.7, "mean_absolute_difference_in_changes_between_members_as_percent_of_their_mean_size": 18.4}, "LDA against r²SCAN+rVV10": {"on_each_member's_sign": {"agree": 5, "disagree": 0}, "on_each_pair's_order": {"agree": 8, "disagree": 0, "too_close_to_tell": 2}, "mean_difference": -4.16, "mean_absolute_difference_as_percent_of_the_mean_size": 17.4, "mean_absolute_difference_in_changes_between_members_as_percent_of_their_mean_size": 3.8}, "HSE06 against r²SCAN+rVV10": {"on_each_member's_sign": {"agree": 5, "disagree": 0}, "on_each_pair's_order": {"agree": 7, "disagree": 0, "too_close_to_tell": 3}, "mean_difference": -24.6, "mean_absolute_difference_as_percent_of_the_mean_size": 102.5, "mean_absolute_difference_in_changes_between_members_as_percent_of_their_mean_size": 23.6}}}, {"quantity": "the tetragonal (P4₂/nmc) phase's energy over the polar phase's, in meV per formula unit", "methods_and_checks": ["DFT, from structures that the learned potential PET-MAD proposed. Each semilocal functional has its own relaxations, and any other method is a single point on those of r²SCAN+rVV10. The nearest checks against measurements follow, for r²SCAN+rVV10. The tetragonal phase's energy over the monoclinic's at 0 K, against the heats of that change in hot HfO2 and ZrO2: 28% too high on 2 values (mark 30%); the change is 98% off. This missed our marks. Whether the dopants with which one lab found a high remanent polarisation (Y, La, Sr, Ba, Nd, Sm and Er) favour polar over monoclinic HfO2, at 6.25%, more than those with a low one (Al, Ga, In, Mg, Co and Ni): 42 of 42 pairs go the right way. This met our marks. The order within either group wasn't tested. Which way HfO2's phases move with more Y, Sr, Ba, Mg or Ce, against experiment: 5 of 6 go the right way. This met our marks. The wrong one is Mg's."], "members": [{"member": "Hf0.5Zr0.5O2", "note": "Its own record lists a doubt. The cell that is listed as tetragonal is so only on average. It has distorted with the cell's own period, and only 48% of the Hf and Zr that could have eight bonds keep them. An undistorted tetragonal phase would lie higher.", "r²SCAN+rVV10": 36.6, "r²SCAN": 38.7, "PBEsol": 31.3, "LDA": 21.7, "HSE06": 35.6}, {"member": "HfO2", "note": "Its own record lists a doubt. The cell that is listed as tetragonal is so only on average. It has distorted with the cell's own period, and only 55% of the Hf and Zr that could have eight bonds keep them. An undistorted tetragonal phase would lie higher.", "r²SCAN+rVV10": 56.7, "r²SCAN": 58.3, "PBEsol": 49.7, "LDA": 43.8, "HSE06": 51.2}, {"member": "ZrO2", "r²SCAN+rVV10": 27.5, "r²SCAN": 29.5, "PBEsol": 25.3, "LDA": 12.4, "HSE06": 29.1}, {"member": "Hf0.75Zr0.25O2", "note": "Its own record lists a doubt. The cell that is listed as tetragonal is so only on average. It has distorted with the cell's own period, and only 59% of the Hf and Zr that could have eight bonds keep them. An undistorted tetragonal phase would lie higher.", "r²SCAN+rVV10": 48.3, "r²SCAN": 50.7, "PBEsol": 42.1, "LDA": 33.4, "HSE06": 45.1}, {"member": "Hf0.25Zr0.75O2", "r²SCAN+rVV10": 30.6, "r²SCAN": 32.2, "PBEsol": 26.2, "LDA": 14.7, "HSE06": 29.8}], "agreement": {"margin": 2.0, "all methods": {"on_each_member's_sign": {"agree": 5, "disagree": 0}, "on_each_pair's_order": {"agree": 9, "disagree": 0, "too_close_to_tell": 1}}, "r²SCAN against r²SCAN+rVV10": {"on_each_member's_sign": {"agree": 5, "disagree": 0}, "on_each_pair's_order": {"agree": 10, "disagree": 0}, "mean_difference": 1.94, "mean_absolute_difference_as_percent_of_the_mean_size": 4.9, "mean_absolute_difference_in_changes_between_members_as_percent_of_their_mean_size": 2.8}, "PBEsol against r²SCAN+rVV10": {"on_each_member's_sign": {"agree": 5, "disagree": 0}, "on_each_pair's_order": {"agree": 9, "disagree": 0, "too_close_to_tell": 1}, "mean_difference": -5.02, "mean_absolute_difference_as_percent_of_the_mean_size": 12.6, "mean_absolute_difference_in_changes_between_members_as_percent_of_their_mean_size": 15.0}, "LDA against r²SCAN+rVV10": {"on_each_member's_sign": {"agree": 5, "disagree": 0}, "on_each_pair's_order": {"agree": 10, "disagree": 0}, "mean_difference": -14.7, "mean_absolute_difference_as_percent_of_the_mean_size": 36.9, "mean_absolute_difference_in_changes_between_members_as_percent_of_their_mean_size": 8.1}, "HSE06 against r²SCAN+rVV10": {"on_each_member's_sign": {"agree": 5, "disagree": 0}, "on_each_pair's_order": {"agree": 9, "disagree": 0, "too_close_to_tell": 1}, "mean_difference": -1.78, "mean_absolute_difference_as_percent_of_the_mean_size": 6.1, "mean_absolute_difference_in_changes_between_members_as_percent_of_their_mean_size": 21.8}}}, {"quantity": "the polar phase's gap, in eV", "methods_and_checks": ["DFT, from structures that the learned potential PET-MAD proposed. Each semilocal functional has its own relaxations, and any other method is a single point on those of r²SCAN+rVV10. The gap counts a defect's level. The nearest checks against measurements follow. The HSE06 gap, against a film of Hf0.5Zr0.5O2: 6% too high on 1 value (mark 10%). This met our marks."], "members": [{"member": "Hf0.5Zr0.5O2", "r²SCAN+rVV10": 4.32, "r²SCAN": 4.33, "PBEsol": 3.79, "LDA": 3.79, "HSE06": 5.4}, {"member": "HfO2", "r²SCAN+rVV10": 4.49, "r²SCAN": 4.52, "PBEsol": 3.93, "LDA": 3.9, "HSE06": 5.58}, {"member": "ZrO2", "r²SCAN+rVV10": 4.21, "r²SCAN": 4.22, "PBEsol": 3.69, "LDA": 3.69, "HSE06": 5.29}, {"member": "Hf0.75Zr0.25O2", "r²SCAN+rVV10": 4.28, "r²SCAN": 4.29, "PBEsol": 3.76, "LDA": 3.75, "HSE06": 5.36}, {"member": "Hf0.25Zr0.75O2", "r²SCAN+rVV10": 4.23, "r²SCAN": 4.24, "PBEsol": 3.71, "LDA": 3.71, "HSE06": 5.31}], "agreement": {"margin": 0.03, "all methods": {"on_each_member's_sign": {"agree": 5, "disagree": 0}, "on_each_pair's_order": {"agree": 8, "disagree": 0, "too_close_to_tell": 2}}, "r²SCAN against r²SCAN+rVV10": {"on_each_member's_sign": {"agree": 5, "disagree": 0}, "on_each_pair's_order": {"agree": 9, "disagree": 0, "too_close_to_tell": 1}, "mean_difference": 0.014, "mean_absolute_difference_as_percent_of_the_mean_size": 0.3, "mean_absolute_difference_in_changes_between_members_as_percent_of_their_mean_size": 6.2}, "PBEsol against r²SCAN+rVV10": {"on_each_member's_sign": {"agree": 5, "disagree": 0}, "on_each_pair's_order": {"agree": 8, "disagree": 0, "too_close_to_tell": 2}, "mean_difference": -0.53, "mean_absolute_difference_as_percent_of_the_mean_size": 12.3, "mean_absolute_difference_in_changes_between_members_as_percent_of_their_mean_size": 13.8}, "LDA against r²SCAN+rVV10": {"on_each_member's_sign": {"agree": 5, "disagree": 0}, "on_each_pair's_order": {"agree": 9, "disagree": 0, "too_close_to_tell": 1}, "mean_difference": -0.538, "mean_absolute_difference_as_percent_of_the_mean_size": 12.5, "mean_absolute_difference_in_changes_between_members_as_percent_of_their_mean_size": 23.1}, "HSE06 against r²SCAN+rVV10": {"on_each_member's_sign": {"agree": 5, "disagree": 0}, "on_each_pair's_order": {"agree": 9, "disagree": 0, "too_close_to_tell": 1}, "mean_difference": 1.08, "mean_absolute_difference_as_percent_of_the_mean_size": 25.1, "mean_absolute_difference_in_changes_between_members_as_percent_of_their_mean_size": 3.1}}}, {"quantity": "the barrier to uniform reversal by the tetragonal structure, in meV per formula unit", "methods_and_checks": ["DFT, from structures that the learned potential PET-MAD proposed. Each semilocal functional has its own relaxations, and any other method is a single point on those of r²SCAN+rVV10. A barrier is its top over the starting state, so it leaves out the larger climb from any lower structure on the way. Barriers have no measured values. The nearest checks against measurements follow, for r²SCAN+rVV10. The steepest slope of a uniform reversal's energy against its polarisation, on the route where it's least, against the coercive fields along c of (111) HfO2 films with Ce, Y or Zr: 7.7 times as large on 5 values (mark 50%). This missed our marks. Films switch by nuclei and moving walls."], "members": [{"member": "Hf0.5Zr0.5O2", "r²SCAN+rVV10": 66.4, "r²SCAN": 64.1, "PBEsol": 62.2, "LDA": 60.5, "HSE06": 58.5}, {"member": "HfO2", "r²SCAN+rVV10": 85.6, "r²SCAN": 81.6, "PBEsol": 77.4, "LDA": 78.3, "HSE06": 75.1}, {"member": "ZrO2", "note": "No value, as the reversed state relaxed to a structure nearer to the tetragonal phase."}, {"member": "Hf0.75Zr0.25O2", "r²SCAN+rVV10": 76.8, "r²SCAN": 73.4, "PBEsol": 69.7, "LDA": 70.1, "HSE06": 67.0}, {"member": "Hf0.25Zr0.75O2", "note": "No value, as the reversed state relaxed to a structure nearer to the tetragonal phase."}], "agreement": {"margin": 2.0, "all methods": {"on_each_member's_sign": {"agree": 3, "disagree": 0}, "on_each_pair's_order": {"agree": 3, "disagree": 0}}, "r²SCAN against r²SCAN+rVV10": {"on_each_member's_sign": {"agree": 3, "disagree": 0}, "on_each_pair's_order": {"agree": 3, "disagree": 0}, "mean_difference": -3.23, "mean_absolute_difference_as_percent_of_the_mean_size": 4.2, "mean_absolute_difference_in_changes_between_members_as_percent_of_their_mean_size": 8.9}, "PBEsol against r²SCAN+rVV10": {"on_each_member's_sign": {"agree": 3, "disagree": 0}, "on_each_pair's_order": {"agree": 3, "disagree": 0}, "mean_difference": -6.5, "mean_absolute_difference_as_percent_of_the_mean_size": 8.5, "mean_absolute_difference_in_changes_between_members_as_percent_of_their_mean_size": 20.8}, "LDA against r²SCAN+rVV10": {"on_each_member's_sign": {"agree": 3, "disagree": 0}, "on_each_pair's_order": {"agree": 3, "disagree": 0}, "mean_difference": -6.63, "mean_absolute_difference_as_percent_of_the_mean_size": 8.7, "mean_absolute_difference_in_changes_between_members_as_percent_of_their_mean_size": 7.3}, "HSE06 against r²SCAN+rVV10": {"on_each_member's_sign": {"agree": 3, "disagree": 0}, "on_each_pair's_order": {"agree": 3, "disagree": 0}, "mean_difference": -9.4, "mean_absolute_difference_as_percent_of_the_mean_size": 12.3, "mean_absolute_difference_in_changes_between_members_as_percent_of_their_mean_size": 13.5}}}, {"quantity": "the barrier to uniform reversal across the cation planes, in meV per formula unit", "methods_and_checks": ["DFT, from structures that the learned potential PET-MAD proposed. Each semilocal functional has its own relaxations, and any other method is a single point on those of r²SCAN+rVV10. A barrier is its top over the starting state, so it leaves out the larger climb from any lower structure on the way. Barriers have no measured values. The nearest checks against measurements follow, for r²SCAN+rVV10. The steepest slope of a uniform reversal's energy against its polarisation, on the route where it's least, against the coercive fields along c of (111) HfO2 films with Ce, Y or Zr: 7.7 times as large on 5 values (mark 50%). This missed our marks. Films switch by nuclei and moving walls."], "members": [{"member": "Hf0.5Zr0.5O2", "r²SCAN+rVV10": 142.2, "r²SCAN": 153.6, "PBEsol": 144.2, "LDA": 141.4, "HSE06": 170.8}, {"member": "HfO2", "r²SCAN+rVV10": 158.1, "r²SCAN": 169.7, "PBEsol": 157.8, "LDA": 154.3, "HSE06": 185.2}, {"member": "ZrO2", "r²SCAN+rVV10": 125.4, "r²SCAN": 136.7, "PBEsol": 129.9, "LDA": 127.6, "HSE06": 156.0}, {"member": "Hf0.75Zr0.25O2", "r²SCAN+rVV10": 148.8, "r²SCAN": 159.9, "PBEsol": 150.4, "LDA": 147.2, "HSE06": 177.1}, {"member": "Hf0.25Zr0.75O2", "r²SCAN+rVV10": 132.5, "r²SCAN": 143.4, "PBEsol": 135.7, "LDA": 133.3, "HSE06": 162.0}], "agreement": {"margin": 2.0, "all methods": {"on_each_member's_sign": {"agree": 5, "disagree": 0}, "on_each_pair's_order": {"agree": 10, "disagree": 0}}, "r²SCAN against r²SCAN+rVV10": {"on_each_member's_sign": {"agree": 5, "disagree": 0}, "on_each_pair's_order": {"agree": 10, "disagree": 0}, "mean_difference": 11.3, "mean_absolute_difference_as_percent_of_the_mean_size": 8.0, "mean_absolute_difference_in_changes_between_members_as_percent_of_their_mean_size": 2.1}, "PBEsol against r²SCAN+rVV10": {"on_each_member's_sign": {"agree": 5, "disagree": 0}, "on_each_pair's_order": {"agree": 10, "disagree": 0}, "mean_difference": 2.2, "mean_absolute_difference_as_percent_of_the_mean_size": 1.6, "mean_absolute_difference_in_changes_between_members_as_percent_of_their_mean_size": 13.7}, "LDA against r²SCAN+rVV10": {"on_each_member's_sign": {"agree": 5, "disagree": 0}, "on_each_pair's_order": {"agree": 10, "disagree": 0}, "mean_difference": -0.64, "mean_absolute_difference_as_percent_of_the_mean_size": 1.3, "mean_absolute_difference_in_changes_between_members_as_percent_of_their_mean_size": 17.6}, "HSE06 against r²SCAN+rVV10": {"on_each_member's_sign": {"agree": 5, "disagree": 0}, "on_each_pair's_order": {"agree": 10, "disagree": 0}, "mean_difference": 28.8, "mean_absolute_difference_as_percent_of_the_mean_size": 20.4, "mean_absolute_difference_in_changes_between_members_as_percent_of_their_mean_size": 10.0}}}, {"quantity": "the barrier on the lowest free path found, in meV per formula unit", "methods_and_checks": ["DFT, from structures that the learned potential PET-MAD proposed. Each semilocal functional has its own relaxations, and any other method is a single point on those of r²SCAN+rVV10. A barrier is its top over the starting state, so it leaves out the larger climb from any lower structure on the way. On a free path the rows of atoms needn't reverse in step, so its barrier depends on the cell's size. The main method is r²SCAN+rVV10. The other methods have only the saddle that is highest in the main one. Barriers have no measured values. The nearest checks against measurements follow, for r²SCAN+rVV10. The steepest slope of a uniform reversal's energy against its polarisation, on the route where it's least, against the coercive fields along c of (111) HfO2 films with Ce, Y or Zr: 7.7 times as large on 5 values (mark 50%). This missed our marks. Films switch by nuclei and moving walls."], "members": [{"member": "Hf0.5Zr0.5O2", "r²SCAN+rVV10": 51.9, "r²SCAN": 55.9, "PBEsol": 51.1, "LDA": 50.8, "HSE06": 62.1}, {"member": "HfO2", "r²SCAN+rVV10": 55.4, "r²SCAN": 59.3, "PBEsol": 54.2, "LDA": 53.8, "HSE06": 64.6}, {"member": "ZrO2", "note": "Not every route had a reversed state to search towards.", "r²SCAN+rVV10": 46.8, "r²SCAN": 43.6, "PBEsol": 43.5, "LDA": 43.3, "HSE06": 41.3}, {"member": "Hf0.75Zr0.25O2", "note": "Its own record lists a doubt. ", "r²SCAN+rVV10": 51.4, "r²SCAN": 55.5, "PBEsol": 51.1, "LDA": 50.6, "HSE06": 61.8}, {"member": "Hf0.25Zr0.75O2", "note": "Not every route had a reversed state to search towards.", "r²SCAN+rVV10": 50.1, "r²SCAN": 54.2, "PBEsol": 49.5, "LDA": 49.4}]}, {"quantity": "the polarisation that reverses by the tetragonal structure, in μC/cm²", "methods_and_checks": ["DFT, from structures that the learned potential PET-MAD proposed. Each semilocal functional has its own relaxations, and any other method is a single point on those of r²SCAN+rVV10. The nearest checks against measurements follow, for r²SCAN+rVV10. The polarisation by the tetragonal route, against spontaneous ones inferred from Y-doped HfO2 films: 12% off on 3 values (mark 20%). This met our marks. That polarisation, against √3 times the remanent one of (111) HfO2 films with Ce, Y or Zr: 2.1 times as large on 5 values (mark 20%); the changes are 46% off; 2 of 2 go the right way. This missed our marks. A remanent value counts only the part of a film that is polar and switches."], "members": [{"member": "Hf0.5Zr0.5O2", "r²SCAN+rVV10": 47.3, "r²SCAN": 45.8, "PBEsol": 48.4, "LDA": 50.0}, {"member": "HfO2", "r²SCAN+rVV10": 48.6, "r²SCAN": 46.7, "PBEsol": 49.0, "LDA": 51.3}, {"member": "ZrO2", "note": "No value, as the reversed state relaxed to a structure nearer to the tetragonal phase."}, {"member": "Hf0.75Zr0.25O2", "r²SCAN+rVV10": 48.6, "r²SCAN": 46.8, "PBEsol": 49.1, "LDA": 51.1}, {"member": "Hf0.25Zr0.75O2", "note": "No value, as the reversed state relaxed to a structure nearer to the tetragonal phase."}], "agreement": {"margin": 0.3, "all methods": {"on_each_member's_sign": {"agree": 3, "disagree": 0}, "on_each_pair's_order": {"agree": 2, "disagree": 0, "too_close_to_tell": 1}}, "r²SCAN against r²SCAN+rVV10": {"on_each_member's_sign": {"agree": 3, "disagree": 0}, "on_each_pair's_order": {"agree": 2, "disagree": 0, "too_close_to_tell": 1}, "mean_difference": -1.73, "mean_absolute_difference_as_percent_of_the_mean_size": 3.6, "mean_absolute_difference_in_changes_between_members_as_percent_of_their_mean_size": 30.8}, "PBEsol against r²SCAN+rVV10": {"on_each_member's_sign": {"agree": 3, "disagree": 0}, "on_each_pair's_order": {"agree": 2, "disagree": 0, "too_close_to_tell": 1}, "mean_difference": 0.667, "mean_absolute_difference_as_percent_of_the_mean_size": 1.4, "mean_absolute_difference_in_changes_between_members_as_percent_of_their_mean_size": 53.8}, "LDA against r²SCAN+rVV10": {"on_each_member's_sign": {"agree": 3, "disagree": 0}, "on_each_pair's_order": {"agree": 2, "disagree": 0, "too_close_to_tell": 1}, "mean_difference": 2.63, "mean_absolute_difference_as_percent_of_the_mean_size": 5.5, "mean_absolute_difference_in_changes_between_members_as_percent_of_their_mean_size": 15.4}}}, {"quantity": "the polarisation that reverses across the cation planes, in μC/cm²", "methods_and_checks": ["DFT, from structures that the learned potential PET-MAD proposed. Each semilocal functional has its own relaxations, and any other method is a single point on those of r²SCAN+rVV10. The nearest checks against measurements follow, for r²SCAN+rVV10. The polarisation by the tetragonal route, against spontaneous ones inferred from Y-doped HfO2 films: 12% off on 3 values (mark 20%). This met our marks. That polarisation, against √3 times the remanent one of (111) HfO2 films with Ce, Y or Zr: 2.1 times as large on 5 values (mark 20%); the changes are 46% off; 2 of 2 go the right way. This missed our marks. A remanent value counts only the part of a film that is polar and switches."], "members": [{"member": "Hf0.5Zr0.5O2", "r²SCAN+rVV10": 64.0, "r²SCAN": 65.4, "PBEsol": 64.1, "LDA": 63.8}, {"member": "HfO2", "r²SCAN+rVV10": 64.8, "r²SCAN": 66.3, "PBEsol": 64.9, "LDA": 64.4}, {"member": "ZrO2", "r²SCAN+rVV10": 63.4, "r²SCAN": 64.8, "PBEsol": 63.5, "LDA": 63.2}, {"member": "Hf0.75Zr0.25O2", "r²SCAN+rVV10": 64.2, "r²SCAN": 65.7, "PBEsol": 64.4, "LDA": 64.0}, {"member": "Hf0.25Zr0.75O2", "r²SCAN+rVV10": 63.6, "r²SCAN": 65.0, "PBEsol": 63.7, "LDA": 63.3}], "agreement": {"margin": 0.3, "all methods": {"on_each_member's_sign": {"agree": 5, "disagree": 0}, "on_each_pair's_order": {"agree": 8, "disagree": 0, "too_close_to_tell": 2}}, "r²SCAN against r²SCAN+rVV10": {"on_each_member's_sign": {"agree": 5, "disagree": 0}, "on_each_pair's_order": {"agree": 8, "disagree": 0, "too_close_to_tell": 2}, "mean_difference": 1.44, "mean_absolute_difference_as_percent_of_the_mean_size": 2.3, "mean_absolute_difference_in_changes_between_members_as_percent_of_their_mean_size": 8.8}, "PBEsol against r²SCAN+rVV10": {"on_each_member's_sign": {"agree": 5, "disagree": 0}, "on_each_pair's_order": {"agree": 8, "disagree": 0, "too_close_to_tell": 2}, "mean_difference": 0.12, "mean_absolute_difference_as_percent_of_the_mean_size": 0.2, "mean_absolute_difference_in_changes_between_members_as_percent_of_their_mean_size": 5.9}, "LDA against r²SCAN+rVV10": {"on_each_member's_sign": {"agree": 5, "disagree": 0}, "on_each_pair's_order": {"agree": 8, "disagree": 0, "too_close_to_tell": 2}, "mean_difference": -0.26, "mean_absolute_difference_as_percent_of_the_mean_size": 0.4, "mean_absolute_difference_in_changes_between_members_as_percent_of_their_mean_size": 14.7}}}]}